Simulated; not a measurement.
{"formula": "Rb3Mg2CdF9", "space_group": "P-3m1", "property": "effective masses", "method": {"name": "r²SCAN without spin–orbit coupling or phonons, as the bare bands' conductivity masses, averaged over each edge's carriers at 300 K", "program": "The DFT code and BoltzTraP2 26.3.1", "known_error": "We have no test on bands as narrow as its holes', whose masses depend strongly on the functional, and whose real carriers often hop as small polarons, while in our tests the electrons' masses of 12 semiconductors were 8% off HSE06's."}, "notes": ["A carrier's mass is the harmonic mean over directions.", "The distance to the next band is the least at one k-point, among the states within 0.1 eV of the edge.", "The remaining notes are on the crystal's structure and ground state.", "The gap of a halide in r²SCAN is typically 25 to 35% too narrow, by our tests."], "values": {"electron_mass_mₑ": 0.63, "electron_masses_by_direction_mₑ": {"in the ab plane": 0.6, "along c": 0.69}, "electron_density_of_states_mass_mₑ": 0.62, "effective_density_of_conduction_states_at_300_K_per_cm3": 1.2e+19, "conduction_bottom_at": "Γ", "distance_to_the_next_conduction_band_eV": 3.17, "hole_mass_mₑ": 7.3, "hole_masses_by_direction_mₑ": {"in the ab plane": 5.7, "along c": 18}, "hole_density_of_states_mass_mₑ": 15, "effective_density_of_valence_states_at_300_K_per_cm3": 1.5e+21, "valence_top_at": "A", "distance_to_the_next_valence_band_eV": 0.0}, "structure": {"cell": {"a": 5.885, "c": 7.239}, "sites": [["Rb", "1a", 0, 0, 0], ["Rb", "2d", "1/3", "2/3", 0.3348], ["Mg", "2d", "1/3", "2/3", 0.846], ["Cd", "1b", 0, 0, 0.5], ["F", "3e", 0.5, 0, 0], ["F", "6i", 0.1757, 0.8243, 0.6816]], "relaxed_in": "r²SCAN", "starting_structure": "a calculated one from the Alexandria database"}, "ground_state": {"method": "r²SCAN", "program": "dft", "energy_above_hull_meV_per_atom": 2, "magnetic_order": "none"}, "notes_on_the_results": {"notes": ["Two bands meet at the valence top, to within 5 meV."]}, "run_times": {"this_property": ["r²SCAN single point with band energies (15 atoms, 4×4×4 k-mesh, bands at 38 k-points): 12 s on 4 vCPUs (Intel Xeon).", "r²SCAN single point with band energies, 4 runs (15 atoms, 4×4×4 k-mesh): from 8 s to 56 s (both of those: bands at 320 k-points) on 16 vCPUs, summing to 1.8 min.", "BoltzTraP2, band interpolation and Boltzmann transport (15 atoms, 10 bands, 450 irreducible k-points): 5 s on 4 vCPUs (AMD EPYC).", "Together these used 30 vCPU-minutes."]}}